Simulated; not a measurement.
{"formula": "Ac3Al2VO9", "space_group": "P-3m1", "property": "magnetic ordering temperature, exchange couplings and magnons", "method": {"name": "r²SCAN+U (U = 1 eV on V) fit to collinear orders' energies, with a classical Monte Carlo", "program": "The DFT code and UppASD 6.0.2", "known_error": "On oxides and fluorides with a U it was mostly too low, and came within a quarter of the measured ordering temperature for 7 of 9 in our first test but only 1 of 11 in a second, where it gave 0.1 to 2 times the measured one, and it was far too high for a ferromagnetic iodide."}, "notes": ["These values belong to the calculated collinear order, which may well not be the real one, and another order would have others.", "The couplings are from the energies of collinear orders, with the relaxed crystal held. 6 runs were made, in cells of up to 30 atoms. The k-meshes have 24 to 36 points.", "The model leaves out anisotropy, which can hold a collinear order against a small gain.", "The Curie–Weiss temperature is much rougher than an ordering temperature, and can have the wrong sign where couplings compete.", "A coupling's neighbours are the number of such pairs that an atom of its first site has, on average.", "With the same couplings, quantum spins S would have mean-field and Curie–Weiss temperatures (S + 1)/S times as large as these classical ones.", "With a U the couplings and magnons may still be too strong. Classical spins order too low, which can hide that in the temperature.", "The values leave out spin–orbit coupling.", "The remaining notes are on the crystal's structure and ground state.", "In our tests on oxides, the gap in r²SCAN with a U missed measured ones by 0.5 eV on average, and was about as often too wide as too narrow.", "r²SCAN+U can choose the wrong magnetic order, or give one to a crystal that really has none."], "caution": "Some of these results are doubtful; see the notes after them.", "structure": {"cell": {"a": 5.503, "c": 6.787}, "sites": [["Al", "2d", "1/3", "2/3", 0.1623], ["Ac", "1a", 0, 0, 0], ["Ac", "2d", "1/3", "2/3", 0.6676], ["V", "1b", 0, 0, 0.5], ["O", "3e", 0.5, 0, 0], ["O", "6i", 0.1705, 0.8295, 0.3263]], "relaxed_in": "r²SCAN+U (U = 1 eV on V)", "starting_structure": "a calculated one from the Alexandria database"}, "values": {"neel_temperature_K": null, "mean_field_temperature_K": null, "curie_weiss_temperature_K": -9.3, "model_keeps_the_order": false, "magnon_bandwidth_meV": null, "mean_spins_with_what_they_induce_μB": {"V": 2.0}, "chief_couplings": [{"pair": "V–V", "distance_Å": 5.5, "neighbours": 6, "spins": "67% opposed", "J_meV": -0.38}, {"pair": "V–V", "distance_Å": 6.79, "neighbours": 2, "spins": "parallel", "J_meV": -0.05}, {"pair": "V–V", "distance_Å": 8.74, "neighbours": 12, "spins": "67% opposed", "J_meV": 0.0}]}, "ground_state": {"method": "r²SCAN+U", "program": "dft", "energy_above_hull_meV_per_atom": 3, "magnetic_order": "antiferromagnetic"}, "notes_on_the_results": {"notes": ["They are fitted to E = −Σ J e·e over pairs of unit vectors, so a positive J favours parallel spins. There are 3 couplings, out to 8.7 Å, which take in those of longer bonds. They have as many terms as there are energies, so nothing tests the fit. One of the orders lies 0.09 meV per spin below the calculated order.", "All of one atom's couplings add up to: V +0.66 meV. In such a sum each counts as positive where it favours this order. In the model, parallel spins lie 1.5 meV per spin above this order, with the structure held.", "Cooled in UppASD, the model ends in a spiral or canted state, 0.28 meV per spin below this order. That gain is 45.7% of the cooled state's energy. In that state the V–V pairs at 5.50 Å that are parallel in this order have a mean cosine of −0.50, and the V–V pairs at 5.50 Å that are opposed in this order have a mean cosine of −0.50.", "In a classical Monte Carlo (UppASD) the cooled state orders at 2.1 K, against 4.7 K in mean field. Since that state isn't the collinear order that was calculated, neither of its temperatures is given as a value."]}, "run_times": {"this_property": ["r²SCAN+U single point, 4 runs (30 atoms, spin-polarised): from 26 s to 55 s (both of those: 36 k-points) on 16 vCPUs (Intel Xeon), summing to 2.5 min.", "r²SCAN+U single point, 2 runs (30 atoms, 36 k-points, spin-polarised): 63 to 90 s each on 4 vCPUs (Intel Xeon).", "UppASD, classical Heisenberg Monte Carlo temperature scan with the model's ground state (2 spins and 20 couplings per cell, supercells of some thousands of spins): 20 s on 16 vCPUs (Intel Xeon).", "Together these used 55 vCPU-minutes."]}}